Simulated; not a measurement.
{"step": "SiH4* + Br* → SiH3* + HBr*", "face": "TiSi(210)", "about": "Part of a network of reactions for the thermal atomic layer deposition of TiSi on itself. The slab was cut from the crystal at rev-vdW-DF2's lattice (a = 6.520, b = 3.632, c = 4.994 Å), and is 8.2 Å thick, with its lowest 56% of atoms held and Si outermost. In rev-vdW-DF2 it had the lowest surface energy of 38 endings of 9 low-index faces that aren't polar, each in its smallest cell, at chemical potentials midway between those of the film's equilibria with its two neighbouring solids. In rev-vdW-DF2's tests of this slab with Cl, CO and an adatom, a finer k-mesh than the energies' moved an energy of adsorption by up to 0.005 eV (0.3%), a wider cell (where the site was the same) by 0.006 eV (0.4%), and more held layers by 0.03 eV (1.6%), where the percentages are of those energies' mean size.", "method": "Plane-wave PAW DFT in our DFT code. rev-vdW-DF2 made the structures and vibrations, from starts that learned potentials proposed, and r²SCAN+rVV10, optB88-vdW and RPBE are single points on those structures. optB88-vdW is close kin to rev-vdW-DF2, so their agreement shows little, and RPBE has no dispersion, so it binds large fragments too weakly. A star marks what is adsorbed. Each fragment is alone in its cell on a clean face, where a film that grows is crowded and rough. Energies are electronic, with no zero-point energy unless they say so. The slab is Ti32Si32, with its lowest 36 atoms held, in a cell of 0.97 nm² by 25 Å, with a dipole correction. Its k-mesh is 2×2 shifted for structures and 3×3 shifted for energies, which are extrapolated from a Gaussian smearing of 0.2 eV. Each energy had a search for lower electronic states. rev-vdW-DF2's also tested for a magnet, and the other methods have spin only where it found one. Wavenumbers are with the slab held still, so by the reduced mass the stretch of a bond to one of its atoms is too low, by up to about half where that atom is much the lighter. Reactants and products are each at their lowest found, and apart, from runs that aren't among those timed here. For a metal complex that any cycle doses, a whole silane, H2, O2, O3 and N2O, that is only among the forms in which it lands from the gas. Atoms count as bonded within 1.22 times the sum of their covalent radii plus 0.1 Å, and hollows of different stacking aren't told apart.", "search": "The learned potential PET-MAD began 36 scans and 80 guesses with the bonds half made, and refined the lowest. Another learned potential climbed from 32 copies of the lowest tops. DFT tried 2 of the lowest paths, and a lower one may exist. Moves between sites and conformers are taken to be faster than the step. One calculator jumped between all these structures, which is the likely cause of any warning on its trajectory's energy.", "known_errors": ["Against 15 barriers of small molecules on Ru, Rh, Ir and NiAl, derived from measurements (three are those of functionals that match molecular beams, one of them RPBE), the mean absolute error was 0.41 eV (46% of the mean size) in rev-vdW-DF2, 0.50 (55%) in r²SCAN+rVV10, 0.35 (39%) in optB88-vdW and 0.16 (18%) in RPBE. On average rev-vdW-DF2 put the 7 from the gas 0.56 eV (77%) too low, the 5 splittings on the surface 0.29 eV (31%) too low and the 3 recombinations 0.28 eV (22%) too high. In rev-vdW-DF2, 29 differences between them of over 0.2 eV (0.87 on average) were 58% off, and 86% had the right sign. So rev-vdW-DF2 missed our pass mark (0.2 eV and 25%, with differences under 50% off and 85% right in sign). RPBE met it. Trends between faces are barely tested. No measured case had a halogen, a precursor or a large ligand, or was on Mo or a silicide.", "A random 162 steps were searched again on PET-MAD alone, about three times as hard and from another seed. In rev-vdW-DF2 its top was over 0.1 eV lower (about 14% of a typical barrier) in 24, and that much higher in 11. Only 10 of the lower ones were converged saddles that lead to the products, and those were at most 0.5 eV lower.", "As a test of the program alone, VASP made r²SCAN+rVV10 single points on the same structures for 1099 steps of smaller fragments without spin. Its barriers differed from our DFT code's by a mean 0.004 eV (0.6% of their mean size), and by at most 0.03."], "outcome": "On the lowest proposed path DFT couldn't converge this step's saddle, so the barrier is only an estimate, which may be too high or too low. The top is no stationary point: DFT relaxed it with its reacting coordinates held where PET-MAD's path was highest, and with springs on any other bond within the adsorbate that was about to part. ", "reaction_energy_eV": {"rev-vdW-DF2": 1.2, "r²SCAN+rVV10": 1.22, "optB88-vdW": 1.29, "RPBE": 1.18, "range": "0.11 eV, 9% of their mean size (0.09 eV without RPBE)", "signs": "agree"}, "in_rev-vdW-DF2": {"apart": {"SiH4*": "Si to 1 Si and 2 Ti; H to 1 Ti (×2)", "Br*": "Br to 1 Ti", "HBr*": "Br to 1 Ti", "SiH3*": "Si to 1 Si and 2 Ti; H to 1 Ti (×2)"}, "at_the_top": {"bonds_to_the_slab_Å": {"Si1–Ti(s)": [2.7, 2.71], "Si1–Si(s)": [2.85], "H5–Ti(s)": [1.96], "Br6–Ti(s)": [2.81]}, "own_bonds_Å": {"Si1–H2": 1.5, "Si1–H4": 1.5, "Si1–H5": 1.58, "H3–Br6": 1.48}, "bader_charge_e": -0.56, "bader_charges_e": {"Si1": 1.54, "H2": -0.66, "H3": 0.08, "H4": -0.64, "H5": -0.66, "Br6": -0.23}, "work_function_eV": {"clean": 4.59, "with_it": 4.68}, "d_band_centre_of_the_bonded_atoms_when_clean_eV": 1.03, "largest_move_of_a_slab_atom_Å": 0.16, "wavenumbers_cm-1": "401i 28i 44 74 93 133 245 331 360 471 561 747 929 1168 1662 1849 2066 2076", "structure_Å": "Si1 0.00 0.00 1.57; H2 -1.29 0.37 2.25; H3 2.67 2.05 1.37; H4 1.07 0.22 2.61; H5 -0.14 -1.58 1.59; Br6 2.85 3.03 2.47; Si(s) -1.57 -0.12 -0.80; Ti(s) 0.74 1.03 -0.81; Ti(s) 0.14 -1.94 -0.31; Ti(s) 2.79 3.52 -0.30"}}, "run_times": ["a search for a fragment's poses with the learned potential PET-MAD (69 atoms): 277 s on 16 vCPUs (Intel Xeon).", "a search for a step's saddles with the learned potential PET-MAD (70 atoms): 2,400 s on 16 vCPUs (AMD EPYC).", "rev-vdW-DF2 search for a saddle and its ends in our DFT code, with the learned potential PET-MAD choosing the steps (70 atoms): 426 s on 16 vCPUs (Intel Xeon).", "rev-vdW-DF2 relaxation of a slab in our DFT code (64 atoms): 52 s on 16 vCPUs (Intel Xeon).", "rev-vdW-DF2 single point on a slab in our DFT code, with a search for lower electronic states, 3 runs (64 to 70 atoms): 60 to 227 s each on 16 vCPUs (AMD EPYC, Intel Xeon).", "r²SCAN+rVV10 single point on a slab in our DFT code, with a search for lower electronic states, 2 runs (64 to 70 atoms): 97 to 346 s each on 16 vCPUs (AMD EPYC, Intel Xeon).", "optB88-vdW single point on a slab in our DFT code, with a search for lower electronic states, 2 runs (64 to 70 atoms): 27 to 72 s each on 16 vCPUs (AMD EPYC, Intel Xeon).", "RPBE single point on a slab in our DFT code, with a search for lower electronic states, 2 runs (64 to 70 atoms): 27 to 32 s each on 16 vCPUs (AMD EPYC, Intel Xeon).", "searches for saddles and their ends with a learned potential, and not DFT (70 atoms): 18 s on one shared H100.", "rev-vdW-DF2 force constants of an adsorbate by finite differences in our DFT code (70 atoms): 298 s on 16 vCPUs (AMD EPYC)."]}